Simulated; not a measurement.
{"formula": "AlSb", "crystal": "AlSb", "space_group": "F-43m", "property": "how much a point defect lowers the lattice thermal conductivity", "of": {"defect": "N on Sb's site", "site": "4c (0.25, 0.25, 0.25)", "charge": -1, "unpaired_electrons": 1, "guest's_distance_from_that_site_in_r²SCAN_Å": 0.02, "masses_amu": {"N": 14.0, "Sb": 121.8}, "1e20_per_cm3_as_percent_of_the_atoms": 0.3}, "series": ["Defects on Sb's site in AlSb, at a charge of −1, as scatterers of heat", "N on Sb's site in AlSb, at each charge, as a scatterer of heat", "N on Sb's site in different crystals, at a charge of −1, as a scatterer of heat"], "method": {"programs": "VASP 6.6.1 for the forces, phono3py 4.13 for three-phonon scattering and the Boltzmann equation, FourPhonon 1.3 for four-phonon scattering, and our own scripts for the sum over the three lowest branches, isotope scattering (by Tamura's formula), relaxations, force constants and T-matrix", "steps": ["The defect's spin and starting structure were taken from a separate search of ours in VASP, among several structures. By that search's energies in r²SCAN+rVV10, set against HSE06's band edges, this is its stable charge for Fermi levels from 1.33 to 1.67 eV above the valence-band top, in a gap of 1.76 eV.", "It was relaxed in r²SCAN in supercells of 64 and 216 sites, and from r²SCAN's structure in HSE06 and in PBEsol in 64, each at that method's own lattice constants, in a uniform background charge, with its spin held. Since one k-point can distort a defect in the small supercell, r²SCAN relaxed it there with 4 symmetric ones, and the force that one alone then leaves was taken out of the other two methods' relaxations. Its distances and stretching constants are given for the large supercell in r²SCAN, and for the small one in the other two. ", "In each of those, force constants were calculated for the guest and its first neighbours, and for any far-moved or spin-bearing atoms and their neighbours, by moves of ±0.02 Å, with symmetry used for equivalent atoms. HSE06 and PBEsol take the change from the small supercell to the large one from r²SCAN. Further out, to about 12 Å, the change in the force constants comes from the defect's strain and the pure crystal's third-order constants.", "Each phonon's rate of scattering is the T-matrix's, which holds to all orders for one defect in an endless crystal (after Mingo and others, 2010). It's averaged over the defect's orientations, multiplied by the concentration, and added to the phonon's other rates. A rate that is given for a frequency is a weighted mean over the phonons within about 12% of it, each scaled to it as the fourth power (or within about 20% and as the square, for the pure crystal's). So near a sharp resonance it can be far from the rate at that very frequency. Mass and bonds interfere, so their separate parts don't add up to the whole. A resonance here is a frequency at which one scattering channel's phase shift rises through an odd multiple of π/2, where that channel scatters as strongly as it can. It may be sharp or very broad, and is counted only if the shift goes on by at least 0.1π before it falls back. The shifts are found with the crystal's spectrum smoothed over about 0.2% of its highest frequency, so a resonance that needs a sharper feature of that spectrum, such as a flat band's edge, isn't counted. In 200 tests on coarser grids of frequencies and wavevectors, 96% gave the same result within 3%. In the others the lowest resonance moved by up to 60%, or was found on only one grid.", "The pure crystal was relaxed in each method, at 0 K and with no thermal expansion. HSE06's was relaxed in r²SCAN with the hybrid's change in the forces and stress added, as found in a supercell of 64 atoms.", "Its harmonic force constants come from moving each atom by ±0.02 Å, in r²SCAN in a supercell of 216 atoms. HSE06's and PBEsol's are those, plus the method's own difference from r²SCAN in 64 atoms. Each supercell has one k-point, away from Γ, and a cutoff of 420 eV. The dipoles' long-range part has VASP's Born charges in PBEsol, and the electronic permittivity in r²SCAN from our DFT code. It's multiplied by 1.05 in HSE06 and 0.91 in PBEsol, as fitted to their distant force constants.", "Its third- and fourth-order constants were fitted to the forces in small, randomly shaken supercells, in r²SCAN and in PBEsol. HSE06 has no fit of its own. It takes r²SCAN's, with the third order multiplied by 1.04, the ratio of the two methods' cubic forces in one shaken supercell.", "The conductivity is the lattice's alone, with three-phonon, four-phonon and natural isotope scattering, and is a mean over directions unless one is named. Relaxation times were summed over a mesh of 29,791 wavevectors, except in the three lowest branches, which our own script summed over 6,000 distinct ones that crowd towards Γ. There the three- and four-phonon rates are interpolated, with the three-phonon ones near Γ calculated on meshes two and four times as fine. For longer waves than were calculated, both are taken to fall as the square of the frequency. What the full solution of the Boltzmann equation adds to the relaxation times' result was taken from a mesh of 9,261 wavevectors, and the tunnelling between branches was added."], "known_error": "This method missed our pass mark against measurements at 300 K. For 11 impurities that give few free carriers, r²SCAN's added thermal resistivity is typically off by a factor of 1.6, either way, where the mark was 1.5. The worst three are off by 2.5 to 3, and the conductivity itself typically by 22%. Of 21 pairs of their samples that differ clearly, 15 are in the right order. A twelfth impurity gave no result. It's much worse for dopants that give free carriers. For five in Si, 3C-SiC and GaN, the measured added resistivity is typically four times r²SCAN's, and can be far more, probably because the carriers' own scattering is left out. So these values aren't those of a crystal with that many free carriers. The change in the force constants is cut off beyond the nearest atoms, in every method alike. Against r²SCAN's own forces for a frozen sound wave, on ten dopants, that put the bonds' part of the scattering off by about 10% in the middle of the acoustic band, and by a typical factor of 1.5 (2.7 at worst) at the lowest frequencies tested, either way. Against published calculations of 12 defects, r²SCAN's added resistivity is within 40% for nine. For three shallow dopants it's about two to four times smaller than theirs, which we haven't explained."}, "results": {"r²SCAN": {"mean_conductivity_at_300_K_without_free_carriers_W_per_m_K": {"pure": 62.6, "1e17 per cm³": 62.3, "1e18 per cm³": 60.0, "1e19 per cm³": 47.4, "1e20 per cm³": 23.3, "1e21 per cm³": 8.04}, "defects_per_cm3_that_lower_it_by": {"a tenth": 2.8e+18, "half": 4.6e+19}, "with_1e20_defects_per_cm3": {"fall_at_300_K_percent": 63, "added_thermal_resistivity_at_300_K_m_K_per_kW": 27, "conductivity_at_300_K_with_part_of_the_scattering_W_per_m_K": {"the change of mass alone": 32.0, "the change of the bonds alone": 27.3}, "other_conductivities_W_per_m_K": {"at 200 K": {"pure": 104, "with_defects": 31.3}, "at 400 K": {"pure": 42.9, "with_defects": 18.9}, "at 600 K": {"pure": 25.1, "with_defects": 13.8}, "with boundaries that limit free paths to 20 nm, at 300 K": {"pure": 6.33, "with_defects": 3.95}, "with boundaries that limit free paths to 100 nm, at 300 K": {"pure": 17.9, "with_defects": 7.81}, "with boundaries that limit free paths to 1000 nm, at 300 K": {"pure": 42.6, "with_defects": 14.4}}, "below_which_half_of_the_heat_is_carried_by_relaxation_times_at_300_K": {"frequency_THz": {"pure": 1.9}, "free_path_nm": {"pure": 350}}, "mean_scattering_rates_of_phonons_at_300_K_per_ns": {"0.5 THz": {"by_the_defects": 0.15, "by_their_mass_alone": 0.05, "by_their_bonds_alone": 0.098, "in_the_pure_crystal": 1.5}, "1 THz": {"by_the_defects": 3.0, "by_their_mass_alone": 0.79, "by_their_bonds_alone": 2.3, "in_the_pure_crystal": 2.8}, "1.5 THz": {"by_the_defects": 16, "by_their_mass_alone": 4.6, "by_their_bonds_alone": 13, "in_the_pure_crystal": 8.6}, "2 THz": {"by_the_defects": 45, "by_their_mass_alone": 17, "by_their_bonds_alone": 38, "in_the_pure_crystal": 19}, "3 THz": {"by_the_defects": 100, "by_their_mass_alone": 78, "by_their_bonds_alone": 55, "in_the_pure_crystal": 14}}}, "lowest_resonance": "none up to 3.7 THz, below which over 90% of the pure crystal's heat is carried", "the_guest's_neighbours": [{"to": "4 Al", "distance_Å": 2.02, "stretching_constant_eV_per_Å2": 3.9}], "Sb's_neighbours_in_the_pure_crystal": [{"to": "4 Al", "distance_Å": 2.68, "stretching_constant_eV_per_Å2": 5.0}], "principal_stiffnesses_against_moving_that_atom_alone_eV_per_Å2": {"N": [8.2, 8.3, 8.7], "Sb in the pure crystal": [9.1, 9.1, 9.1]}}, "PBEsol": {"no_result": "By the symmetry of its structure in PBEsol, some of the guest's principal stiffnesses should be equal, but they came out 12% apart. So the force constants that PBEsol takes from r²SCAN don't fit that structure, and no values are given."}}, "structure": {"host": {"cell_in_Å": {"r²SCAN": {"a": 6.184}, "PBEsol": {"a": 6.169}}, "sites_in_r²SCAN": [["Al", "4a", 0.0, 0.0, 0.0], ["Sb", "4c", 0.25, 0.25, 0.25]], "starting_structure": "a measured one from the Crystallography Open Database"}, "the_guest's_place_in_r²SCAN_as_fractions_of_the_cell": [0.251, 0.251, 0.248], "nearby_atoms_in_r²SCAN_in_Å_from_the_guest_with_x_along_a_and_y_in_the_plane_of_a_and_b": [["N", 0.0, 0.0, 0.0], ["Al", -1.16, -1.17, -1.17], ["Al", 1.16, 1.17, -1.17], ["Al", 1.17, -1.17, 1.17], ["Al", -1.16, 1.16, 1.17], ["Sb", 2.95, 2.94, -0.01], ["Sb", 0.01, 2.95, -2.95], ["Sb", 2.95, 0.02, -2.95], ["Sb", -2.96, -2.96, -0.02], ["Sb", -2.96, -0.03, -2.95], ["Sb", 2.95, -0.04, 2.97], ["Sb", 2.95, -2.96, 0.04], ["Sb", -0.03, -2.96, -2.95], ["Sb", -2.96, 2.95, 0.04], ["Sb", -0.03, 2.95, 2.97], ["Sb", 0.02, -2.96, 2.96], ["Sb", -2.96, 0.02, 2.96]]}, "notes": {"on all the methods": ["These values are for this defect alone, spread at random, with no clusters or precipitates. The higher concentrations may be far more than the crystal can dissolve.", "A charged defect comes with free carriers or with other defects that balance its charge, and their own scattering is left out, as is any heat that carriers conduct. For a shallow dopant, the free carriers can scatter more than the dopant does.", "The charge's pull on the ions is included only within the supercell. In 16 tests in r²SCAN, carrying it on to 11 Å by Coulomb's law typically raised the added resistivity by about 10% (from −4 to +21%), so it's probably a little low here, unless other charges screen that pull. The rates at the lowest frequencies typically rose by half, and at most nearly threefold, while some others fell. In 56 more tests it moved the lowest resonance by over 10% in about a tenth, and at most by a factor of two.", "Scattering by the defect's spin, or by its hopping between equivalent distortions, is left out.", "In r²SCAN the defect has less symmetry in the small supercell than in the large one. So where HSE06 and PBEsol split neighbours or stiffnesses that are alike in r²SCAN, that's probably their small supercell's doing.", "Spin–orbit coupling is left out.", "In r²SCAN, the added resistivity at 1e20 per cm³ changes by 0.99% without the finest mesh of wavevectors, by relaxation times.", "The pure crystal's own force constants and scattering rates were calculated once beforehand, in 218 core-hours, which the runs below leave out.", "VASP prints its BRMIX warning once in a charged cell's first, rough run, since that starts from neutral atoms' density. That one is harmless."]}, "run_times": ["r²SCAN relaxation in VASP, 6 runs (64 to 216 atoms): 694 to 5,824 s each on 32 vCPUs (AMD EPYC, Intel Xeon).", "r²SCAN relaxation in VASP (64 atoms): 147 s on 16 vCPUs (Intel Xeon).", "r²SCAN force constants in VASP, 2 runs (64 atoms): 921 to 2,842 s each on 16 vCPUs (AMD EPYC).", "the change in the force constants, and the supercell's stability, 4 runs: 2 s each on 4 vCPUs (AMD EPYC, Intel Xeon).", "r²SCAN force constants in VASP, 5 runs (216 atoms): 2,739 to 8,035 s each on 32 vCPUs (AMD EPYC, Intel Xeon).", "the T-matrix, and the Boltzmann equation in phono3py, 3 runs: 329 to 391 s each on 16 vCPUs (AMD EPYC, Intel Xeon).", "the scattering's phase shifts, for any resonances, 3 runs: 58 to 69 s each on 16 vCPUs (AMD EPYC).", "HSE06 relaxation in VASP (64 atoms): 655 s on 32 vCPUs (AMD EPYC).", "HSE06 single point, with the orbitals' phases, in VASP (64 atoms): 336 s on 32 vCPUs (AMD EPYC).", "HSE06 force constants in VASP, 3 runs (64 atoms): 1,248 to 1,724 s each on 32 vCPUs (AMD EPYC, Intel Xeon).", "PBEsol relaxation in VASP (64 atoms): 276 s on 16 vCPUs (AMD EPYC).", "PBEsol force constants in VASP (64 atoms): 432 s on 16 vCPUs (Intel Xeon)."]}